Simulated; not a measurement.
{"formula": "C5H3N2S2", "space_group": "P2_1", "property": "orbital make-up of the electronic states", "method": {"name": "r²SCAN+rVV10, with Löwdin's projections of the states", "program": "our DFT code", "known_error": "In our tests on 61 crystals, our DFT code and VASP agreed within 0.05 eV on a centre and 1 point on a share nine times in ten, but another choice of orbitals often changes a share by 10 to 60% of itself, and typically moves a centre by 0.1 eV, or by 0.3 for an early metal's d and 0.7 for a metal's p."}, "notes": ["Our DFT code projects the states on free atoms' orbitals, made orthogonal by Löwdin's method, and our own script averages over energy, so counts and shares are approximate.", "A shell's centre is the mean energy of the middle 80% of its filled states, over all its element's atoms, and its marks are the means around their 10% and 90% points. Its count includes its share of the bonds, so a formally empty shell has one too.", "What a shell has below the lowest energy that is counted, as in the 2s bands of N, O and F, is left out, so its count can be short.", "Energies are from the valence-band top, and states are counted down to −12 eV. A shell may have gaps between its marks, so its centre is a mean and needn't be a level. Weight in a distant band can pull a mark far out, and the centre too.", "The shares of the highest filled and the lowest empty state are means over any states that are degenerate with them. Those within 0.3 eV can differ, since a flatter band nearby can outweigh that state.", "The rest of the states lies in shells that aren't named, such as most elements' outer s, or in no orbital, as between the atoms.", "The remaining notes are on the crystal's structure and ground state.", "A measured crystal that otherwise matches it is reported with a distortion to a lower symmetry, which the calculated one lacks.", "r²SCAN+rVV10 can choose the wrong magnetic order, or give one to a crystal that really has none."], "caution": "The crystal's structure or ground state is in some doubt; see the notes after the results.", "values": {"filled_shells": {"C 2p": {"electrons_per_atom": 2.5, "centre_eV": -6.41, "lower_mark_eV": -10.0, "upper_mark_eV": -3.0}, "H 1s": {"electrons_per_atom": 0.6, "centre_eV": -7.26, "lower_mark_eV": -9.6, "upper_mark_eV": -5.1}, "N 2p": {"electrons_per_atom": 3.3, "centre_eV": -4.82, "lower_mark_eV": -8.6, "upper_mark_eV": -2.1}, "S 3p": {"electrons_per_atom": 3.4, "centre_eV": -5.27, "lower_mark_eV": -8.9, "upper_mark_eV": -1.8}}, "shares_within_0.3_eV_of_the_valence_band_top_percent": {"S 3p": 41, "N 2p": 39, "C 2p": 16, "the rest": 4}, "shares_within_0.3_eV_of_the_conduction_band_bottom_percent": {"N 2p": 42, "S 3p": 36, "C 2p": 17, "the rest": 5}, "shares_of_the_highest_filled_state_percent": {"S 3p": 43, "N 2p": 36, "C 2p": 17, "the rest": 4}, "shares_of_the_lowest_empty_state_percent": {"N 2p": 45, "S 3p": 35, "C 2p": 15, "the rest": 5}}, "structure": {"cell": {"a": 3.464, "b": 14.319, "c": 5.787, "beta": 104.62}, "sites": [["C", "2a", 0.0175, 0.9663, 0.6016], ["C", "2a", 0.073, 0.8723, 0.661], ["C", "2a", 0.1139, 0.0305, 0.7866], ["C", "2a", 0.224, 0.8484, 0.9037], ["C", "2a", 0.2633, 0, 0.0202], ["H", "2a", 0.0737, 0.1043, 0.7493], ["H", "2a", 0.0969, 0.4882, 0.5817], ["H", "2a", 0.3391, 0.05, 0.1661], ["N", "2a", 0.1094, 0.692, 0.6696], ["N", "2a", 0.3206, 0.9097, 0.0809], ["S", "2a", 0.02, 0.2772, 0.5273], ["S", "2a", 0.2666, 0.7277, 0.9477]], "relaxed_in": "r²SCAN+rVV10", "starting_structure": "a measured one from the Crystallography Open Database"}, "ground_state": {"method": "r²SCAN+rVV10", "program": "our DFT code", "energy_above_hull_meV_per_atom": 342, "magnetic_order": "antiferromagnetic"}, "notes_on_the_results": {"notes": ["The remaining notes are on the crystal's structure and ground state.", "Its volume ends 7% smaller than in the measured structure from which it began. The calculation leaves out thermal and zero-point expansion.", "The crystal's relaxation began in space group P2_1 with 48 atoms in the primitive cell, and ended within 0.03 Å of a smaller cell in that group.", "Where a spin is spread over several atoms, as here, the gap in r²SCAN+rVV10 was typically about half of HSE06's in our tests."]}, "run_times": {"this_property": ["Our DFT code, r²SCAN+rVV10 single point with density of states (48 atoms, 90 k-points, 360-point k-mesh for the density of states, spin-polarised): 9.3 min on 16 vCPUs (Intel Xeon)."]}}